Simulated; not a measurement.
{"formula": "Cs2TiCl6", "space_group": "Fm-3m", "property": "effective masses", "method": {"name": "r²SCAN+rVV10 without spin–orbit coupling or phonons, as the bare bands' conductivity masses, averaged over each edge's carriers at 300 K", "program": "The DFT code and BoltzTraP2 26.3.1"}, "notes": ["The distance to the next band is the least at one k-point, among the states within 0.1 eV of the edge.", "Spin–orbit coupling splits a degenerate valence top, and in our tests on nine cubic crystals made the holes' density-of-states mass 1.8 times lighter.", "The remaining notes are on the crystal's structure and ground state.", "The gap of a halide in r²SCAN+rVV10 is typically 25 to 35% too narrow, by our tests."], "caution": "Some of these results are doubtful; see the notes after them.", "values": {"electron_mass_mₑ": 4.3, "electron_density_of_states_mass_mₑ": 8.3, "effective_density_of_conduction_states_at_300_K_per_cm3": 6e+20, "conduction_bottom_at": "X", "distance_to_the_next_conduction_band_eV": 0.0, "hole_mass_mₑ": 2.5, "hole_density_of_states_mass_mₑ": 8.9, "effective_density_of_valence_states_at_300_K_per_cm3": 6.7e+20, "valence_top_at": "Γ", "distance_to_the_next_valence_band_eV": 0.0}, "structure": {"cell": {"a": 10.149}, "sites": [["Cs", "8c", 0.25, 0.25, 0.25], ["Ti", "4a", 0, 0, 0], ["Cl", "24e", 0.2318, 0, 0]], "relaxed_in": "r²SCAN+rVV10", "starting_structure": "a measured one from the Crystallography Open Database"}, "ground_state": {"method": "r²SCAN+rVV10", "program": "dft", "energy_above_hull_meV_per_atom": 0, "magnetic_order": "none"}, "notes_on_the_results": {"notes": ["Three bands meet at the valence top."], "on_the_method": {"known_error": "We have no test on bands as narrow as its electrons', whose masses depend strongly on the functional, and whose real carriers often hop as small polarons, while in our tests the holes' masses of nine semiconductors were 13% off HSE06's."}}, "run_times": {"this_property": ["r²SCAN+rVV10 single point with band energies, 3 runs (9 atoms, 4×4×4 k-mesh): from 6 s (bands at 1 k-point) to 7 s (bands at 3 k-points) on 4 vCPUs (AMD EPYC), summing to 20 s.", "r²SCAN+rVV10 single point with band energies, 4 runs (9 atoms, 4×4×4 k-mesh): from 5 s (bands at 84 k-points) to 15 s (bands at 320 k-points) on 16 vCPUs (AMD EPYC), summing to 38 s.", "BoltzTraP2, band interpolation and Boltzmann transport (9 atoms, 9 bands, 190 irreducible k-points): 10 s on 4 vCPUs (AMD EPYC).", "Together these used 12 vCPU-minutes."]}}